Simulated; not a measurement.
{"about": "The threshold displacement energy is the least kinetic energy that one atom of a crystal has to be given for a defect to be left behind. It decides which ions and electrons damage the crystal in plasma etching, ion implantation and electron microscopy, and it depends strongly on the direction of the kick.", "case": "N on a threefold axis, bonded to 3 Si, in Si3N4 (β-Si₃N₄ structure), kicked in one direction (random direction 1, along [−0.01 0.26 −0.26 −1], 64° from pointing at a bonded neighbour)", "series": ["Displacing N on a threefold axis, bonded to 3 Si, in Si3N4 (β-Si₃N₄ structure), as the kick's direction (indexed in hexagonal axes) changes", "Displacing an atom X on a threefold axis, bonded to 3 A, in crystals A3X4 of the β-Si₃N₄ structure, with the kick's direction fixed (random direction 1, along [−0.01 0.26 −0.26 −1], 64° from pointing at a bonded neighbour), as the crystal changes"], "method": "Born–Oppenheimer molecular dynamics in r²SCAN, in VASP (plane waves to 400 eV, the PAW files Si_GW, N_GW_new, the Γ point alone, no spin, and Gaussian smearing of 0.1 eV), in a cell of 182 atoms at the lattice constants of r²SCAN. One atom of the relaxed crystal is given the kick, and our own velocity Verlet integrator moves the atoms on VASP's forces. Friction on the half of the atoms that lie farthest from the kick stands in for the rest of the crystal. A trajectory ends once every atom is back on a site of its own element, though not necessarily its first one, or once the damage has stopped changing. What is left is then relaxed, and counts as damage if an atom is still out of place and the cell lies over 0.5 eV above the perfect one. The kick is raised in strides of 20%, or more while no atom gets far, and the first stride that leaves damage is halved. Where an atom first went over 1.8 bonds and came back, at under two thirds of the threshold, the kicks 9.5% on either side are tried too.", "limits": "The nuclei are classical and start at rest, with no thermal or zero-point motion, which would blur the threshold. The electrons stay in their lowest state without spin, so excited states and doping play no part. The cell as a whole is neutral, though a vacancy and an interstitial in it can take opposite charges. Damage counts as lasting if it's still there at the end, however small the barrier to its healing, so much of it may not survive at room temperature. A stronger kick doesn't always leave more damage, and a narrow window of damage can be missed between the kicks that were tried, or below them.", "tests_of_the_method": "The cell's size, the friction and the rules for ending a trajectory were tested without DFT, on 180 thresholds in eight classical models of Si, diamond, SiC, GaN, CdTe, quartz and MgO, against longer runs in cells of about 4,000 atoms with no friction, and with the damage relaxed in both. Of the thresholds for any damage, 60% were the same and 86% within 20%, but 8% differed by over a factor of 1.5, and those for a vacancy and an interstitial did about as well. In the same models a search in steps of 9.5% found a lower window of damage in a tenth of the cases, a median 30% lower. The PAW files' errors at short range are from two free atoms' energy in r²SCAN, in VASP at 400 eV, less that with all electrons, in PySCF. Of 24 relaxed vacancy–interstitial pairs that were drawn at random (in Al2O3, AlN, GaAs, Ge, MgO, Si3N4, SiC, SiGe, SiO2), and run for 0.5 ps at about 250 K, 24 lasted. ", "lab_check": "In crystals of this sort these thresholds haven't been checked against measurements. In oxides, the same method's least thresholds for O came out 60% and 72% under two measured ones.", "crystal_in_r²SCAN": {"name": "Si3N4 (β-Si₃N₄ structure)", "axes_in_which_directions_are_indexed_Å": {"a": [7.602, 0.0, 0.0], "b": [-3.801, 6.584, 0.0], "c": [0.0, 0.0, 2.905]}, "volume_per_atom_Å³": 10.39, "masses_Da": {"Si": 28.08, "N": 14.01}, "shortest_distance_between_the_supercell's_images_Å": 13.2, "the_struck_atom's_bonds_Å": {"Si": [1.73, 1.73, 1.73]}, "the_struck_atom's_Bader_charge": -2.31, "mean_Bader_charges": {"Si": 3.08, "N": -2.31}}, "direction": {"name": "random direction 1, along [−0.01 0.26 −0.26 −1], 64° from pointing at a bonded neighbour", "unit_vector": [-0.022, 0.763, -0.646], "atoms_near_its_line": [{"element": "Si", "ahead_Å": 0.55, "aside_Å": 1.64}, {"element": "Si", "ahead_Å": 0.76, "aside_Å": 1.55}, {"element": "N", "ahead_Å": 2.43, "aside_Å": 1.47}, {"element": "Si", "ahead_Å": 3.52, "aside_Å": 1.68}, {"element": "N", "ahead_Å": 3.74, "aside_Å": 1.48}]}, "threshold_displacement_energy_in_r²SCAN": {"for_any_lasting_damage": {"eV": 16.4, "between_eV": [15.7, 17.2]}, "for_a_vacancy_and_an_interstitial": {"eV": 16.4, "between_eV": [15.7, 17.2]}, "about": "Each is the middle of the two kicks that it lies between. The second needs an empty site: one that is left over when as many sites as possible are each given an atom of their own, within 0.8 of their shortest bond, or 0.65 for an atom of another element that has a nearer site. The second is usually sought up to three times the first, or 153 eV. The first also counts switched bonds and swapped atoms, if they cost over 0.5 eV. Either counts damage among any of the crystal's elements, and not only the struck one."}, "kicks_tried_in_r²SCAN": [{"kick_eV": 11.9, "outcome": "no damage: the crystal healed", "farthest_move_of_the_struck_atom_Å": 1.57, "most_kinetic_energy_of_another_atom_eV": 1.3, "fs": 68, "steps": 37, "drift_in_energy_as_percent_of_the_kick": 0.8}, {"kick_eV": 14.3, "outcome": "no damage: the crystal healed", "farthest_move_of_the_struck_atom_Å": 1.83, "most_kinetic_energy_of_another_atom_eV": 1.6, "fs": 73, "steps": 40, "drift_in_energy_as_percent_of_the_kick": 0.5}, {"kick_eV": 15.7, "outcome": "no damage: the crystal healed", "farthest_move_of_the_struck_atom_Å": 2.01, "most_kinetic_energy_of_another_atom_eV": 1.9, "fs": 84, "steps": 49, "drift_in_energy_as_percent_of_the_kick": 0.8}, {"kick_eV": 17.2, "outcome": "damage (empty sites: 1 N; atoms between sites or sharing one: 1 N; atoms that are shifted, but keep their neighbours: 1 Si)", "farthest_move_of_the_struck_atom_Å": 3.21, "most_kinetic_energy_of_another_atom_eV": 1.4, "stored_energy_eV": 8.38, "fs": 273, "steps": 96, "drift_in_energy_as_percent_of_the_kick": 1.6}], "course_of_the_weakest_damaging_kick_in_r²SCAN": {"kick_eV": 17.2, "columns": ["fs", "the struck atom's distance from its site, Å", "its kinetic energy, eV", "the cell's potential energy, eV"], "rows": [[2.97, 0.45, 15.24, 1.97], [3.74, 0.56, 14.41, 2.79], [5.36, 0.78, 12.65, 4.46], [8.02, 1.11, 9.85, 7.01], [12.28, 1.54, 5.55, 10.69], [18.43, 1.96, 2.05, 13.2], [27.96, 2.33, 1.92, 12.48], [40.49, 2.69, 1.28, 13.97], [60.24, 2.76, 0.26, 12.62], [86.89, 2.73, 0.37, 11.53], [132.51, 2.8, 0.08, 12.58], [195.66, 3.01, 0.23, 11.71]], "highest_potential_energy": {"eV": 14.27, "as_percent_of_the_kick": 83, "fs": 43.2, "the_struck_atom's_distance_from_its_site_Å": 2.74}, "most_kinetic_energy_of_another_atom": {"element": "N", "eV": 1.35, "fs": 51.9}, "closest_approaches_Å": {"N–N": 1.46, "N–Si": 1.5, "Si–Si": 2.41}, "error_of_the_PAW_files_for_two_free_atoms_that_close_as_percent_of_the_kick": {"N–N": 0.2, "N–Si": 0.2}}, "what_it_leaves_in_r²SCAN": {"kick_eV": 17.2, "the_struck_atom_ends": "on another site of its own element, 2.8 Å from its start", "empty_sites": [{"element": "N", "from_the_struck_atom's_site_Å": 0.0}], "atoms_out_of_place": 2, "those_atoms": [{"atom": "another N (number 9)", "moved_Å": 1.56, "nearest_site": "N", "from_that_site_Å": 1.56, "from_the_nearest_empty_site_or_its_periodic_image_Å": 3.95, "neighbours_Å": [["N", 1.7], ["Si", 1.7], ["Si", 1.83]]}, {"atom": "another Si (number 4)", "moved_Å": 0.87, "nearest_site": "Si", "from_that_site_Å": 0.87, "from_the_nearest_empty_site_or_its_periodic_image_Å": 2.6, "neighbours_Å": [["N", 1.68], ["N", 1.69], ["N", 1.7], ["N", 1.77], ["Si", 2.72]], "note": "It keeps the neighbours that it started with."}], "atoms_that_took_a_like_atom's_site": 1, "stored_energy_eV": 8.38, "stored_as_percent_of_the_kick": 49}, "energies_by_method": {"about": "Single points in VASP, without spin, on the r²SCAN structures from the kick of 17.2 eV, each less the perfect cell's energy in the same method. They show how far the methods agree on the energies behind the threshold, and aren't thresholds themselves.", "potential_energy_of_its_highest_frame": {"r²SCAN": {"eV": 14.27}, "PBEsol": {"eV": 13.0, "percent_over_r²SCAN": -8.8}, "RPBE": {"eV": 13.14, "percent_over_r²SCAN": -7.9}, "HSE06": {"eV": 14.22, "percent_over_r²SCAN": -0.3}, "with_other_settings": {"r²SCAN on four k-points": {"eV": 14.27, "percent_over_r²SCAN": 0.0}, "r²SCAN at 900 eV, with the PAW files Si_GW, N_h_GW": {"eV": 14.28, "percent_over_r²SCAN": 0.1}}, "the_methods_agree_on_its_sign": true}, "energy_stored_in_the_relaxed_damage": {"r²SCAN": {"eV": 8.38}, "PBEsol": {"eV": 7.78, "percent_over_r²SCAN": -7.1}, "RPBE": {"eV": 7.75, "percent_over_r²SCAN": -7.6}, "HSE06": {"eV": 8.41, "percent_over_r²SCAN": 0.4}, "with_other_settings": {"r²SCAN on four k-points": {"eV": 8.39, "percent_over_r²SCAN": 0.1}, "r²SCAN at 900 eV, with the PAW files Si_GW, N_h_GW": {"eV": 8.39, "percent_over_r²SCAN": 0.1}}, "the_methods_agree_on_its_sign": true}, "spin": "In r²SCAN, a start from parallel moments on the atoms around the damage finds no lower state with spin."}, "projectiles_from_r²SCAN's_threshold_for_any_damage": {"about": "The least energy with which each could hand a free atom of this element 16.4 eV, in one head-on collision. These aren't a real ion's thresholds: it loses energy on its way in and pushes on several atoms at once, but in a compound can hand on more by way of another element's atom.", "ions_eV": {"H": 65.5, "He": 23.7, "B": 16.7, "F": 16.8, "Ar": 21.3, "As": 30.9, "Xe": 47.1}, "electron_keV": 95.7}, "structures": {"about": "Lengths are in Å, positions are Cartesian, and atoms are counted from 0.", "primitive_cell": {"symbols": ["Si", "Si", "Si", "Si", "Si", "Si", "N", "N", "N", "N", "N", "N", "N", "N"], "cell": [[7.6021, 0.0, 0.0], [-3.8011, 6.5836, 0.0], [0.0, 0.0, 2.9051]], "positions": [[-1.592, 5.0628, 2.1788], [5.3931, 1.5208, 0.7263], [3.5885, 3.9102, 0.7263], [0.2125, 2.6735, 2.1788], [1.3795, 5.431, 2.1788], [2.4215, 1.1527, 0.7263], [0.0, 4.3891, 2.1788], [3.8011, 2.1945, 0.7263], [2.3935, 0.2036, 2.1788], [1.4075, 6.38, 0.7263], [-2.428, 4.6126, 0.7263], [6.229, 1.9711, 2.1788], [2.7806, 4.409, 2.1788], [1.0204, 2.1746, 0.7263]]}, "struck_atom_of_the_primitive_cell": 6, "supercell_in_primitive_vectors": [[2, 1, 0], [1, -1, 1], [1, 0, -4]], "struck_atom_of_the_supercell": {"number": 6, "starts_at": [0.0, 4.389, 2.179]}, "supercell_after_the_kick_of_17.2_eV": {"symbols": ["Si", "Si", "Si", "Si", "Si", "Si", "N", "N", "N", "N", "N", "N", "N", "N", "Si", "Si", "Si", "Si", "Si", "Si", "N", "N", "N", "N", "N", "N", "N", "N", "Si", "Si", "Si", "Si", "Si", "Si", "N", "N", "N", "N", "N", "N", "N", "N", "Si", "Si", "Si", "Si", "Si", "Si", "N", "N", "N", "N", "N", "N", "N", "N", "Si", "Si", "Si", "Si", "Si", "Si", "N", "N", "N", "N", "N", "N", "N", "N", "Si", "Si", "Si", "Si", "Si", "Si", "N", "N", "N", "N", "N", "N", "N", "N", "Si", "Si", "Si", "Si", "Si", "Si", "N", "N", "N", "N", "N", "N", "N", "N", "Si", "Si", "Si", "Si", "Si", "Si", "N", "N", "N", "N", "N", "N", "N", "N", "Si", "Si", "Si", "Si", "Si", "Si", "N", "N", "N", "N", "N", "N", "N", "N", "Si", "Si", "Si", "Si", "Si", "Si", "N", "N", "N", "N", "N", "N", "N", "N", "Si", "Si", "Si", "Si", "Si", "Si", "N", "N", "N", "N", "N", "N", "N", "N", "Si", "Si", "Si", "Si", "Si", "Si", "N", "N", "N", "N", "N", "N", "N", "N", "Si", "Si", "Si", "Si", "Si", "Si", "N", "N", "N", "N", "N", "N", "N", "N"], "cell": [[11.4032, 6.5836, 0.0], [11.4032, -6.5836, 2.9051], [7.6021, 0.0, -11.6204]], "positions": [[-1.47, 4.91, 2.18], [5.39, 1.51, 0.73], [3.61, 3.88, 0.71], [0.12, 2.8, 2.17], [2.14, 5.85, 2.16], [2.38, 1.18, 0.74], [1.29, 6.3, 0.67], [3.79, 2.17, 0.73], [2.35, 0.22, 2.18], [2.91, 6.75, 0.94], [-2.4, 4.57, 0.73], [6.23, 1.97, 2.18], [2.8, 4.31, 2.2], [0.99, 2.25, 0.75], [6.02, 5.07, -6.54], [13.0, 1.51, -7.99], [11.22, 3.85, -7.96], [7.81, 2.7, -6.55], [9.02, 5.45, -6.57], [9.98, 1.17, -8.0], [7.62, 4.43, -6.62], [11.4, 2.16, -7.98], [9.95, 0.23, -6.55], [9.18, 6.47, -7.99], [5.21, 4.58, -7.99], [13.83, 1.98, -6.54], [10.4, 4.4, -6.54], [8.6, 2.25, -8.02], [6.01, 5.07, -3.63], [13.0, 1.53, -5.09], [11.2, 3.91, -5.08], [7.81, 2.68, -3.64], [8.98, 5.43, -3.64], [10.01, 1.17, -5.09], [7.6, 4.4, -3.65], [11.4, 2.2, -5.09], [9.99, 0.22, -3.64], [9.03, 6.38, -5.1], [5.19, 4.61, -5.09], [13.83, 1.98, -3.63], [10.39, 4.41, -3.63], [8.62, 2.21, -5.09], [6.0, 5.06, -0.73], [13.0, 1.53, -2.18], [11.19, 3.91, -2.18], [7.81, 2.67, -0.73], [8.98, 5.42, -0.73], [10.02, 1.16, -2.18], [7.59, 4.38, -0.73], [11.41, 2.2, -2.18], [10.0, 0.21, -0.73], [9.0, 6.37, -2.18], [5.17, 4.61, -2.18], [13.83, 1.97, -0.73], [10.38, 4.4, -0.73], [8.62, 2.18, -2.18], [6.02, 5.04, 2.18], [12.99, 1.53, 0.73], [11.19, 3.9, 0.73], [7.83, 2.65, 2.19], [8.99, 5.41, 2.19], [10.02, 1.15, 0.72], [7.61, 4.37, 2.19], [11.4, 2.19, 0.72], [10.01, 0.19, 2.18], [9.0, 6.35, 0.73], [5.19, 4.58, 0.72], [13.8, 2.09, 2.13], [10.38, 4.38, 2.19], [8.62, 2.16, 0.73], [13.62, 5.05, -6.53], [20.74, 1.55, -7.97], [18.81, 3.88, -7.98], [15.43, 2.65, -6.54], [16.59, 5.41, -6.54], [17.69, 1.11, -7.97], [15.21, 4.37, -6.53], [19.06, 2.16, -7.97], [17.69, 0.1, -6.53], [16.61, 6.36, -7.98], [12.78, 4.6, -7.98], [21.36, 2.25, -6.45], [17.99, 4.39, -6.54], [16.25, 2.13, -7.98], [13.62, 5.06, -3.63], [20.6, 1.65, -5.05], [18.78, 3.92, -5.08], [15.42, 2.67, -3.64], [16.58, 5.43, -3.63], [17.64, 1.11, -5.1], [15.21, 4.38, -3.64], [18.98, 2.2, -5.05], [17.61, 0.2, -3.62], [16.62, 6.37, -5.09], [12.78, 4.61, -5.08], [21.43, 2.04, -3.59], [17.98, 4.41, -3.62], [16.22, 2.13, -5.1], [13.6, 5.08, -0.72], [20.6, 1.53, -2.16], [18.79, 3.91, -2.18], [15.41, 2.68, -0.73], [16.58, 5.43, -0.73], [17.62, 1.16, -2.18], [15.19, 4.4, -0.73], [19.0, 2.2, -2.17], [17.59, 0.21, -0.72], [16.61, 6.38, -2.18], [12.78, 4.62, -2.18], [21.43, 1.97, -0.71], [17.98, 4.4, -0.73], [16.22, 2.18, -2.18], [13.6, 5.07, 2.18], [20.59, 1.51, 0.73], [18.79, 3.9, 0.72], [15.41, 2.71, 2.17], [16.6, 5.44, 2.18], [17.61, 1.16, 0.73], [15.21, 4.42, 2.18], [19.0, 2.19, 0.73], [17.57, 0.21, 2.19], [16.63, 6.38, 0.73], [12.76, 4.63, 0.73], [21.42, 1.94, 2.19], [18.0, 4.41, 2.18], [16.23, 2.19, 0.73], [21.2, 5.08, -6.54], [28.17, 1.49, -7.98], [26.4, 3.9, -7.98], [23.02, 2.75, -6.51], [24.22, 5.46, -6.54], [25.19, 1.16, -7.98], [22.82, 4.46, -6.52], [26.59, 2.18, -7.99], [25.16, 0.19, -6.53], [24.25, 6.38, -7.99], [20.37, 4.64, -7.99], [29.01, 1.93, -6.54], [25.6, 4.41, -6.53], [23.81, 2.22, -7.97], [21.21, 5.08, -3.63], [28.19, 1.5, -5.08], [26.41, 3.9, -5.09], [23.03, 2.7, -3.61], [24.2, 5.44, -3.64], [25.21, 1.15, -5.08], [22.81, 4.42, -3.63], [26.6, 2.18, -5.08], [25.19, 0.2, -3.63], [24.25, 6.4, -5.09], [20.36, 4.65, -5.07], [29.04, 1.97, -3.63], [25.6, 4.41, -3.64], [23.82, 2.19, -5.07], [21.21, 5.07, -0.73], [28.21, 1.51, -2.18], [26.41, 3.9, -2.19], [23.02, 2.68, -0.72], [24.2, 5.43, -0.75], [25.23, 1.15, -2.18], [22.81, 4.39, -0.72], [26.61, 2.19, -2.18], [25.2, 0.2, -0.72], [24.23, 6.39, -2.19], [20.37, 4.63, -2.18], [29.04, 1.97, -0.73], [25.59, 4.4, -0.74], [23.83, 2.18, -2.17], [21.19, 5.06, 2.17], [28.2, 1.51, 0.72], [26.4, 3.9, 0.71], [22.99, 2.65, 2.18], [24.17, 5.36, 2.11], [25.22, 1.16, 0.73], [22.77, 4.36, 2.19], [26.61, 2.19, 0.72], [25.16, 0.22, 2.19], [24.23, 6.37, 0.71], [20.37, 4.62, 0.72], [29.03, 1.96, 2.18], [25.57, 4.36, 2.17], [23.82, 2.18, 0.73]]}}, "run_times": ["r²SCAN relaxation of the crystal's own cell in VASP (14 atoms): 129 s on 16 vCPUs (Intel Xeon).", "r²SCAN relaxation in VASP (182 atoms): 429 s on 32 vCPUs (AMD EPYC).", "a leg of a r²SCAN trajectory in VASP, 5 runs (182 atoms): 1,356 to 3,660 s each on 32 vCPUs (AMD EPYC, Intel Xeon).", "r²SCAN relaxation after a trajectory, in VASP (182 atoms): 945 s on 32 vCPUs (AMD EPYC).", "single points in VASP (r²SCAN, PBEsol, RPBE), 3 runs (182 atoms): 187 to 2,126 s each on 32 vCPUs (AMD EPYC, Intel Xeon).", "single point in VASP (r²SCAN), 7 runs (182 atoms): 250 to 673 s each on 32 vCPUs (AMD EPYC, Intel Xeon).", "single points in VASP (r²SCAN, HSE06), 3 runs (182 atoms): 1,171 to 1,336 s each on 32 vCPUs (AMD EPYC, Intel Xeon).", "r²SCAN single point in VASP, with Bader's charges by critic2 (182 atoms): 214 s on 32 vCPUs (AMD EPYC)."]}